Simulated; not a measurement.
{"formula": "Rb3Y(IO3)6", "space_group": "P-1", "property": "electric field gradients and quadrupole couplings", "method": {"name": "r²SCAN", "program": "dft", "known_error": "In our tests on 74 crystals, 83 quadrupole couplings of various elements lay typically 10% from the measured ones, and within 25% four times in five, though small ones can be far off."}, "notes": ["The gradients are for atoms at rest. Vzz is the tensor's principal value of largest size. A coupling is the size of eQVzz/h, for the isotope's tabulated quadrupole moment Q (Stone, IAEA, INDC(NDS)-0833, 2021). A site's number counts its element's sites in the structure's order.", "Spin–orbit coupling is left out, which can move the gradients at and beside I. In our tests it moved some heavy elements' by next to nothing, and Bi's in Bi₂Se₃ by over half.", "The remaining notes are on the crystal's structure and ground state.", "The gap in r²SCAN is typically 20 to 30% too narrow, by our tests."], "caution": "Some of these results are doubtful; see the notes after them.", "values": {"sites": {"Rb1": {"Vzz_1e21_V_per_m2": -5.81, "asymmetry": 0.93, "isotope": "87Rb", "quadrupole_coupling_size_MHz": 18.8, "highest_NQR_line_MHz": 10.7}, "Rb2": {"Vzz_1e21_V_per_m2": 3.49, "asymmetry": 0.22, "isotope": "87Rb", "quadrupole_coupling_size_MHz": 11.3, "highest_NQR_line_MHz": 5.68}, "Y": {"Vzz_1e21_V_per_m2": -4.32, "asymmetry": 0.87}, "I1": {"Vzz_1e21_V_per_m2": -54.9, "asymmetry": 0.27, "Vzz_axis": "at 55° to its shortest bond (to O)", "isotope": "127I", "quadrupole_coupling_size_MHz": 914, "highest_NQR_line_MHz": 270}, "I2": {"Vzz_1e21_V_per_m2": -55.9, "asymmetry": 0.28, "Vzz_axis": "at 55° to its shortest bond (to O)", "isotope": "127I", "quadrupole_coupling_size_MHz": 931, "highest_NQR_line_MHz": 275}, "I3": {"Vzz_1e21_V_per_m2": -56.0, "asymmetry": 0.31, "Vzz_axis": "at 53° to its shortest bond (to O)", "isotope": "127I", "quadrupole_coupling_size_MHz": 932, "highest_NQR_line_MHz": 275}, "O1": {"Vzz_1e21_V_per_m2": 13.7, "asymmetry": 0.06, "isotope": "17O", "quadrupole_coupling_size_MHz": 8.47, "highest_NQR_line_MHz": 2.54}, "O2": {"Vzz_1e21_V_per_m2": 14.7, "asymmetry": 0.08, "isotope": "17O", "quadrupole_coupling_size_MHz": 9.11, "highest_NQR_line_MHz": 2.73}, "O3": {"Vzz_1e21_V_per_m2": 13.4, "asymmetry": 0.01, "isotope": "17O", "quadrupole_coupling_size_MHz": 8.32, "highest_NQR_line_MHz": 2.5}, "O4": {"Vzz_1e21_V_per_m2": 13.9, "asymmetry": 0.22, "isotope": "17O", "quadrupole_coupling_size_MHz": 8.6, "highest_NQR_line_MHz": 2.55}, "O5": {"Vzz_1e21_V_per_m2": 14.0, "asymmetry": 0.03, "isotope": "17O", "quadrupole_coupling_size_MHz": 8.67, "highest_NQR_line_MHz": 2.6}, "O6": {"Vzz_1e21_V_per_m2": 13.6, "asymmetry": 0.09, "isotope": "17O", "quadrupole_coupling_size_MHz": 8.43, "highest_NQR_line_MHz": 2.53}, "O7": {"Vzz_1e21_V_per_m2": 13.9, "asymmetry": 0.16, "isotope": "17O", "quadrupole_coupling_size_MHz": 8.6, "highest_NQR_line_MHz": 2.57}, "O8": {"Vzz_1e21_V_per_m2": 15.0, "asymmetry": 0.1, "isotope": "17O", "quadrupole_coupling_size_MHz": 9.3, "highest_NQR_line_MHz": 2.79}, "O9": {"Vzz_1e21_V_per_m2": 12.8, "asymmetry": 0.04, "isotope": "17O", "quadrupole_coupling_size_MHz": 7.91, "highest_NQR_line_MHz": 2.37}}}, "structure": {"cell": {"a": 7.144, "b": 7.155, "c": 10.881, "alpha": 72.15, "beta": 87.57, "gamma": 72.21}, "sites": [["Rb", "1a", 0, 0, 0], ["Rb", "2i", 0.0214, 0.1668, 0.6035], ["Y", "1e", 0.5, 0.5, 0], ["I", "2i", 0.0287, 0.5651, 0.8068], ["I", "2i", 0.4521, 0.4048, 0.3704], ["I", "2i", 0.4796, 0.9577, 0.1916], ["O", "2i", 0.1394, 0.299, 0.8117], ["O", "2i", 0.1464, 0.6968, 0.6728], ["O", "2i", 0.1756, 0.5744, 0.9396], ["O", "2i", 0.2039, 0.403, 0.405], ["O", "2i", 0.214, 0.065, 0.1857], ["O", "2i", 0.4073, 0.5119, 0.194], ["O", "2i", 0.4353, 0.656, 0.3885], ["O", "2i", 0.4475, 0.9678, 0.6785], ["O", "2i", 0.4591, 0.8429, 0.9444]], "relaxed_in": "r²SCAN", "starting_structure": "a guess, made by putting other elements into another crystal's structure, and relaxing or resizing it with learned potentials"}, "ground_state": {"method": "r²SCAN", "program": "dft", "energy_above_hull_meV_per_atom": 0, "magnetic_order": "none"}, "notes_on_the_results": {"notes": ["By Löwdin's projections, I1's p orbital along the axis of Vzz holds 1.17 electrons, and the two across it 0.84 each on average; I2's p orbital along the axis of Vzz holds 1.14 electrons, and the two across it 0.84 each on average; I3's p orbital along the axis of Vzz holds 1.16 electrons, and the two across it 0.84 each on average. These counts move charge from anions to cations, so they compare only between sites with like neighbours, and to about 0.03 electron. In our tests such counts followed large changes of a gradient, but not always those of about 10%.", "Where the asymmetry is near 1, Vzz's sign and axis say little."]}, "run_times": {"this_property": ["r²SCAN single point with electric field gradients (28 atoms, 90 k-points): 24 s on 16 vCPUs (Intel Xeon).", "r²SCAN single point (28 atoms, 90 k-points): 38 s on 16 vCPUs (Intel Xeon).", "Together these used 17 vCPU-minutes."]}}